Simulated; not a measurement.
{"formula": "Ge5Si11", "space_group": "Cm", "property": "point defect", "of": {"defect": "As on Ge's site", "site": ["Ge", "2a", 0.8702, 0, 0.0582]}, "method": {"name": "r²SCAN supercell at one k-point, searched from several starting structures in PBEsol, corrected for its size, and set against HSE06's band edges", "program": "VASP 6.6.1, with our DFT code for the band edges and the permittivity, and pydefect 0.10.1 for the correction"}, "notes": ["Only the nearest neighbours are listed, so longer bonds may be left out."], "caution": "Some of these results are doubtful; see the notes after them.", "structure": {"cell": {"a": 27.809, "b": 3.895, "c": 13.492, "beta": 113.83}, "sites": [["Ge", "2a", 0, 0, 0], ["Ge", "2a", 0.028, 0, 0.3565], ["Ge", "2a", 0.1241, 0, 0.4375], ["Ge", "2a", 0.4036, 0, 0.1725], ["Ge", "2a", 0.528, 0, 0.6073], ["Ge", "2a", 0.6534, 0, 0.0443], ["Ge", "2a", 0.7478, 0, 0.6263], ["Ge", "2a", 0.7795, 0, 0.4808], ["Ge", "2a", 0.8702, 0, 0.0582], ["Ge", "2a", 0.9038, 0, 0.9169], ["Si", "2a", 0.0295, 0, 0.8557], ["Si", "2a", 0.1222, 0, 0.9321], ["Si", "2a", 0.1537, 0, 0.7935], ["Si", "2a", 0.1549, 0, 0.2944], ["Si", "2a", 0.2475, 0, 0.3697], ["Si", "2a", 0.2467, 0, 0.8731], ["Si", "2a", 0.279, 0, 0.2312], ["Si", "2a", 0.2797, 0, 0.7366], ["Si", "2a", 0.372, 0, 0.3137], ["Si", "2a", 0.3721, 0, 0.8071], ["Si", "2a", 0.4039, 0, 0.6694], ["Si", "2a", 0.497, 0, 0.7498], ["Si", "2a", 0.4976, 0, 0.2463], ["Si", "2a", 0.5304, 0, 0.1109], ["Si", "2a", 0.623, 0, 0.1881], ["Si", "2a", 0.6228, 0, 0.6863], ["Si", "2a", 0.6539, 0, 0.5482], ["Si", "2a", 0.7482, 0, 0.1236], ["Si", "2a", 0.7762, 0, 0.9805], ["Si", "2a", 0.8741, 0, 0.5619], ["Si", "2a", 0.9033, 0, 0.4206], ["Si", "2a", 0.9959, 0, 0.4966]], "relaxed_in": "r²SCAN", "starting_structure": "a calculated one from the Open Quantum Materials Database"}, "values": {"host_band_gap_eV": 1.05, "stable_charges": [1, 0], "transition_levels": [{"charges": "+1/0", "above_valence_band_eV": 1.02, "below_conduction_band_eV": 0.03, "kind": "shallow donor"}], "formation_energy_with_fermi_level_at_valence_band_top_eV": {"+1": -0.07, "0": 0.95}, "formation_energy_with_fermi_level_in_mid_gap_eV": 0.45, "growth_for_these_energies": {"favours_the_defect": "most", "chemical_potentials_from_elements_at_0_K_eV": {"As": -0.25, "Ge": 0.0}, "in_equilibrium_with": ["the phases into which the crystal would decompose, in its place", "elemental Ge", "elemental Si", "solid SiAs (structure by analogy)"]}}, "ground_state": {"method": "r²SCAN", "program": "our DFT code", "energy_above_hull_meV_per_atom": 7, "magnetic_order": "none"}, "notes_on_the_results": {"notes": ["Charges from +1 to −1 were calculated, in a supercell of 96 atoms whose images lie 11.7 Å apart. There, at one mean-value k-point, away from Γ, VASP relaxed twelve defect structures with PBEsol, and then, with r²SCAN, the best at each charge that the defect held. A relaxation stops, often at its first step in the second functional, once it is predicted to gain under 4 meV more in the first or 8 meV in the second, and that gain is counted. One that runs out of steps may have up to 50 meV left. The size correction (after Kumagai and Oba) uses a static permittivity of 12.6 to 12.7 by axis. Of three sites it is on the one that is lowest at a charge of +1, by 0.03 and 0.04 eV in PBEsol. Its other charges were started only there, and on another site its levels may differ. Of the ten sites that Ge has, only three were calculated.", "Aligned by the mean electrostatic potential, HSE06's valence-band top lies 0.22 eV below r²SCAN's, and its conduction-band bottom 0.11 eV above r²SCAN's, whose gap is 0.72 eV with the supercell's settings. Unless it is said below, a deep level stays put while those edges move, so its depth changes by that edge's shift.", "The level (+1/0) is shallow: no deeper state of its electron was found by a search that began in PBEsol, and a hydrogen-like model with a calculated band mass of 0.31 free-electron masses binds it by roughly 0.027 eV.", "At a charge of +1, it has 1 Si at 2.41 Å and 3 Ge at 2.47 Å, where Ge had 1 Si at 2.39 Å and 3 Ge at 2.43 Å.", "These energies put the crystal 7 meV per atom above its competing phases of other formulas, which is within the functional's error, so it is taken as level with them, which narrows the chemical potentials' range or fixes them.", "At a charge of −1 the extra electrons spread widely from each of the search's usual starting structures that settled in PBEsol, whose conduction band lies too low. So four distorted starting structures were relaxed again at a k-point where that band lies 0.18 eV higher. None gave a settled structure with those electrons localised in the gap. A DX centre isn't ruled out.", "With the Fermi level less than 0.07 eV above the valence-band top its energy is below zero, so it would form until it had pushed the Fermi level back.", "The remaining notes are on the crystal's structure and ground state.", "At its size, the gap in r²SCAN is typically 20 to 40% too narrow, by our tests, and can be under half the real one."], "on_the_method": {"known_error": "Twenty donors' levels were 0.15 eV from measured ones on average, but the seven deeper than 0.1 eV were 0.4 off and the worst 1.4; formation energies were 0.5 eV off for Schottky and Frenkel pairs, nearly all in halides, and a like calculation of neutral oxygen vacancies was 0.8 eV off."}}, "run_times": {"this_property": ["Our DFT code, r²SCAN single point (32 atoms, 20 k-points): 22 s on 4 vCPUs (AMD EPYC).", "Our DFT code, HSE06 single point with band energies (32 atoms, 20 k-points, bands at 3 k-points): 5.2 min on 32 vCPUs (AMD EPYC).", "Our DFT code, r²SCAN single point with band energies (32 atoms, 48 k-points, bands at 4 k-points): 17 s on 16 vCPUs (AMD EPYC).", "Our DFT code, r²SCAN DFPT Γ-point phonons, permittivity and Born charges with their ground state (32 atoms, 80 k-points, further k-points of its own for the field's response): 23 min on 16 vCPUs (AMD EPYC).", "pydefect, finite-size charge corrections, 11 runs: 2 to 4 s each on 4 vCPUs (AMD EPYC), summing to 31 s.", "Its runs, timed or not, include those on the perfect crystal, and any on an element, but not those behind its hull of competing phases."]}}